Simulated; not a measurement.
{"formula": "Fe4Ni15Cu", "space_group": "P4/mmm", "property": "relaxed structure and formation energy", "method": {"name": "r²SCAN", "program": "dft", "known_error": "On magnetic metals in our tests, it missed measured formation enthalpies by 0.08 eV per atom and volumes by 2% on average. Its competing phases and elements may have used any of our builds. Put on one zero, their energies agreed within 0.13 meV per atom in nine of ten, but about one magnetic run in fifty ended in another state."}, "notes": ["A learned potential took the relaxation's first steps, and DFT finished it. No distortion of lower symmetry was looked for, except any that an order of spins or orbitals brings, so the crystal may be unstable against one.", "The hull is built from a list of measured and predicted phases of these elements, in the same method. Most of those were relaxed by a learned potential and then loosely by DFT, which in a few left the potential's cell as it was.", "In our tests the cohesive energies of 22 transition metals missed by 0.4 eV per atom on average, and a compound carries its elements' errors in proportion.", "The states at the Fermi level are averaged over about 0.1 eV.", "A label such as Fe1 counts that element's sites, in the structure's order.", "The formation energy is relative to ferromagnetic bcc Fe, ferromagnetic fcc Ni and fcc Cu.", "Our list of phases has no other structure of this formula, so none was compared.", "r²SCAN puts the magnetic metals Cr, Fe and Co too low in energy beside many of their compounds, so one that has been made can seem unstable, most of all where that element is among its competing phases. In our tests, the formation energies of CoSb, Co₂P, Zr₂Co, HfCo₂, FeGe, FeSi and Cr₃Si lay about 0.1 to 0.2 eV per atom above measured ones, but those of Pt's alloys with Cr or Fe (CrPt₃, FePt, FePt₃ and Fe₃Pt) lay about as far below.", "r²SCAN can give a metal moments that are too large, or that the real one lacks, and can choose the wrong order."], "structure": {"cell": {"a": 3.511, "c": 17.534}, "sites": [["Fe", "2g", 0, 0, 0.1979], ["Fe", "2g", 0, 0, 0.3996], ["Ni", "1c", 0.5, 0.5, 0], ["Ni", "2e", 0, 0.5, 0.5], ["Ni", "2h", 0.5, 0.5, 0.2002], ["Ni", "2h", 0.5, 0.5, 0.3999], ["Ni", "4i", 0, 0.5, 0.1006], ["Ni", "4i", 0, 0.5, 0.2997], ["Cu", "1a", 0, 0, 0]], "relaxed_in": "r²SCAN", "before_relaxation": {"source": "a calculated one from the Alexandria database", "space_group": "P4/mmm", "cell": {"a": 3.549, "c": 17.616}, "sites": [["Fe", "2g", 0, 0, 0.1982], ["Fe", "2g", 0, 0, 0.3997], ["Ni", "1c", 0.5, 0.5, 0], ["Ni", "2e", 0, 0.5, 0.5], ["Ni", "2h", 0.5, 0.5, 0.2007], ["Ni", "2h", 0.5, 0.5, 0.4001], ["Ni", "4i", 0, 0.5, 0.1012], ["Ni", "4i", 0, 0.5, 0.3002], ["Cu", "1a", 0, 0, 0]]}}, "values": {"formation_energy_eV_per_atom": -0.097, "energy_above_hull_meV_per_atom": 8, "cohesive_energy_eV_per_atom": 4.71, "band_gap_eV": 0.0, "states_at_fermi_level_per_eV_per_atom": 0.62, "unenhanced_sommerfeld_coefficient_mJ_per_K2_per_mol_of_atoms": 1.46, "density_g_per_cm3": 8.97, "volume_Å3_per_atom": 10.81, "magnetic_order": "ferromagnetic", "kind_of_order_is_decided_in_this_method": true, "net_moment_μB_per_formula_unit": 22.77, "dimensions_of_bonding": 3, "is_polar": false, "nearest_neighbours_Å": {"Fe–Ni": 2.45, "Ni–Cu": 2.48, "Ni–Ni": 2.48}, "neighbours": {"Fe1 and Fe2": "12 Ni at 2.45 to 2.50 Å [cuboctahedron]", "Ni1": "4 Cu at 2.48 Å and 8 Ni at 2.49 Å [cuboctahedron]", "Ni2, Ni3, Ni4 and Ni6": "8 Ni at 2.48 Å and 4 Fe at 2.48 to 2.50 Å [cuboctahedron]", "Ni5": "2 Fe at 2.45 Å, 8 Ni (6 at 2.48 and 2 at 2.49 Å) and 2 Cu at 2.49 Å [cuboctahedron]", "Cu": "12 Ni (4 at 2.48 and 8 at 2.49 Å) [cuboctahedron]"}, "shortest_distances_of_other_pairs_Å": {"Fe–Cu": 3.47, "Fe–Fe": 3.51, "Cu–Cu": 3.51}, "lowest_mixture_of_other_formulas": [{"formula": "FeNi3", "space_group": "Pm-3m", "share_of_atoms": 0.68, "formation_energy_eV_per_atom": -0.13, "structure_is_from": "the Materials Project"}, {"formula": "FeNi8", "space_group": "I4/mmm", "share_of_atoms": 0.27, "formation_energy_eV_per_atom": -0.06, "structure_is_from": "Alexandria"}, {"formula": "Cu", "share_of_atoms": 0.05}], "energy_above_that_mixture_meV_per_atom": 8}, "notes_on_the_results": {"notes": ["The relaxed crystal is itself among the listed phases, one from Alexandria."]}, "run_times": {"relaxation_and_ground_state": ["The learned potential PET-OMat, first guess at the structure, which DFT may not use (20 atoms): 11 s on 4 vCPUs (AMD EPYC).", "r²SCAN single point, 2 runs (20 atoms): 39 s (256 k-points, light settings) and 40 s (50 k-points, spin-polarised) on 4 vCPUs (Intel Xeon).", "r²SCAN single point, 28 runs (spin-polarised): from 11 s (20 atoms, 256 k-points, light settings) to 6.5 min (80 atoms, 64 k-points, light settings) on 16 vCPUs, summing to 54 min.", "r²SCAN relaxation, 2 runs (spin-polarised, 4 steps): 45 s (20 atoms, 256 k-points) and 3.1 min (40 atoms, 288 k-points) on 16 vCPUs (Intel Xeon).", "r²SCAN single point with band energies (20 atoms, 968 k-points, bands at 130 k-points, spin-polarised): 3.0 min on 16 vCPUs (Intel Xeon).", "Together these used 16 vCPU-hours."]}}